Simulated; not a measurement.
{"formula": "SnGeP2", "space_group": "Ima2", "property": "electric field gradients and quadrupole couplings", "method": {"name": "r²SCAN", "program": "dft", "known_error": "In our tests on 74 crystals, 83 quadrupole couplings of various elements lay typically 10% from the measured ones, and within 25% four times in five, though small ones can be far off."}, "notes": ["The gradients are for atoms at rest. Vzz is the tensor's principal value of largest size. A coupling is the size of eQVzz/h, for the isotope's tabulated quadrupole moment Q (Stone, IAEA, INDC(NDS)-0833, 2021). A site's number counts its element's sites in the structure's order.", "Spin–orbit coupling is left out, which can move the gradients at and beside Sn. In our tests it moved some heavy elements' by next to nothing, and Bi's in Bi₂Se₃ by over half."], "caution": "Some of these results are doubtful; see the notes after them.", "structure": {"cell": {"a": 5.239, "b": 10.41, "c": 5.922}, "sites": [["Sn", "4b", 0.25, 0.1254, 0], ["Ge", "4b", 0.25, 0.6237, 0.0002], ["P", "4b", 0.25, 0.1182, 0.4361], ["P", "4b", 0.25, 0.6314, 0.4061]], "relaxed_in": "r²SCAN", "starting_structure": "a calculated one from the Alexandria database"}, "values": {"sites": {"Sn": {"Vzz_1e21_V_per_m2": -3.22, "asymmetry": 0.19}, "Ge": {"Vzz_1e21_V_per_m2": -3.46, "asymmetry": 0.15, "Vzz_axis": "along c (towards a neighbouring P)", "isotope": "73Ge", "quadrupole_coupling_size_MHz": 16.4, "highest_NQR_line_MHz": 2.72}, "P1": {"Vzz_1e21_V_per_m2": -2.06, "asymmetry": 0.43}, "P2": {"Vzz_1e21_V_per_m2": -1.35, "asymmetry": 0.74}}}, "ground_state": {"method": "r²SCAN", "program": "dft", "energy_above_hull_meV_per_atom": 99, "magnetic_order": "none"}, "notes_on_the_results": {"notes": ["By Löwdin's projections, Ge's p orbital along the axis of Vzz holds 0.79 electrons, and the two across it 0.77 each on average. These counts move charge from anions to cations, so they compare only between sites with like neighbours, and to about 0.03 electron. In our tests an imbalance of under 0.2 electron followed the gradient poorly.", "At Sn, P1 and P2, a coarser mesh of k-points may change the gradient by up to a quarter, or by 0.04 × 10²¹ V/m² where it is small.", "The remaining notes are on the crystal's structure and ground state.", "The crystal's relaxation began in space group Pna2_1 with 16 atoms in the primitive cell, and ended within 0.03 Å of the higher symmetry of space group Ima2."]}, "run_times": {"this_property": ["r²SCAN single point with electric field gradients, 2 runs (8 atoms): 17 s (1,152 k-points) and 23 s (2,560 k-points) on 16 vCPUs (Intel Xeon).", "r²SCAN single point (8 atoms, 600 k-points): 60 s on 4 vCPUs (Intel Xeon).", "Together these used 15 vCPU-minutes."]}}